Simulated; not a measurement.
{"formula": "LiMg2TcN4", "space_group": "Pmn2_1", "property": "orbital make-up of the electronic states", "method": {"name": "r²SCAN, with Löwdin's projections of the states", "program": "our DFT code", "known_error": "In our tests on 61 crystals, our DFT code and VASP agreed within 0.05 eV on a centre and 1 point on a share nine times in ten, but another choice of orbitals often changes a share by 10 to 60% of itself, and typically moves a centre by 0.1 eV, or by 0.3 for an early metal's d and 0.7 for a metal's p."}, "notes": ["Our DFT code projects the states on free atoms' orbitals, made orthogonal by Löwdin's method, and our own script averages over energy, so counts and shares are approximate.", "A shell's centre is the mean energy of the middle 80% of its filled states, over all its element's atoms, and its marks are the means around their 10% and 90% points. Its count includes its share of the bonds, so a formally empty shell has one too.", "What a shell has below the lowest energy that is counted, as in the 2s bands of N, O and F, is left out, so its count can be short.", "Energies are from the valence-band top, and states are counted down to −12 eV. A shell may have gaps between its marks, so its centre is a mean and needn't be a level. Weight in a distant band can pull a mark far out, and the centre too.", "The shares of the highest filled and the lowest empty state are means over any states that are degenerate with them. Those within 0.3 eV can differ, since a flatter band nearby can outweigh that state.", "The rest of the states lies in shells that aren't named, such as most elements' outer s, or in no orbital, as between the atoms. Most metals' empty p shells aren't projected on, so their neighbours' counts and shares take in part of that weight.", "The remaining notes are on the crystal's structure and ground state.", "The gap in r²SCAN is typically 20 to 30% too narrow, by our tests."], "structure": {"cell": {"a": 6.761, "b": 5.672, "c": 5.216}, "sites": [["Li", "2a", 0, 0.158, 0], ["Mg", "4b", 0.2468, 0.3242, 0.4978], ["Tc", "2a", 0, 0.8261, 0.489], ["N", "2a", 0, 0.129, 0.5933], ["N", "2a", 0, 0.8184, 0.1459], ["N", "4b", 0.2206, 0.6778, 0.5984]], "relaxed_in": "r²SCAN", "starting_structure": "a calculated one from the Alexandria database"}, "values": {"filled_shells": {"Tc 4d": {"electrons_per_atom": 4.5, "centre_eV": -4.1, "lower_mark_eV": -4.8, "upper_mark_eV": -3.0}, "N 2p": {"electrons_per_atom": 4.4, "centre_eV": -1.94, "lower_mark_eV": -4.4, "upper_mark_eV": -0.3}}, "shares_within_0.3_eV_of_the_valence_band_top_percent": {"N 2p": 96, "Tc 4d": 1, "the rest": 3}, "shares_within_0.3_eV_of_the_conduction_band_bottom_percent": {"Tc 4d": 49, "N 2p": 37, "the rest": 14}, "shares_of_the_highest_filled_state_percent": {"N 2p": 97, "Tc 4d": 1, "the rest": 3}, "shares_of_the_lowest_empty_state_percent": {"Tc 4d": 52, "N 2p": 32, "the rest": 16}}, "ground_state": {"method": "r²SCAN", "program": "our DFT code", "energy_above_hull_meV_per_atom": 0, "magnetic_order": "none"}, "run_times": {"this_property": ["Our DFT code, r²SCAN single point with density of states (16 atoms, 100 k-points, 880-point k-mesh for the density of states): 52 s on 16 vCPUs (Intel Xeon)."]}}